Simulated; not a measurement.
{"material": "amorphous Ge₃₈As₃₂S₃₀", "family": "infrared chalcogenide glasses", "design": {"base": "Ge", "second": "S", "second_percent": 30, "third": "As", "third_percent": 32, "fourth": null, "fourth_percent": 0}, "nominal_atomic_percent": {"As": 32.0, "Ge": 38.0, "S": 30.0}, "method": "One cell of this glass, which learned potentials quenched from the melt and DFT then relaxed. One cell's values scatter about the glass's. The melts were cooled under a load, which was chosen to bring six trial glasses near their measured densities. So fast a quench leaves more disorder than a real glass has, and the composition may really crystallise or unmix. The cells were relaxed in r²SCAN+rVV10 at one k-point, without spin, first by VASP and then more tightly by our DFT code, which moved this cell's atoms by up to 0.03 Å. The density, the neighbours, the spectrum and HSE06's levels are our DFT code's, of the cells as it left them. The moduli, the formation energy and any dielectric constant are VASP's, of the cells as VASP had left them. A cell counts as relaxed if no force is over 0.15 eV/Å. A learned potential proposes how the ions follow a strain or a field, and directions in which it slides are pinned. That can leave one cell's modulus a fifth too high. The moduli are Voigt's averages, an upper bound. Neighbours are counted within 0.4 Å of the sum of their covalent radii but not across four-membered rings, and their means are over the atoms. The mean bond length averages each kind of bond's median. The formation energy is from the elements' crystals and molecules, whose runs had their own cutoff and k-meshes, with no correction. The electrons' responses are plain r²SCAN's. The spectrum is our DFT code's, of independent electrons on a 2×2×2 mesh, with the empty bands raised by HSE06's shift. Tauc's line is fitted where α is 100,000 to 400,000 per cm. The index is at 1550 nm, from that spectrum alone. The index leaves out the defects' absorption, below the Tauc gap or under 0.25 eV in r²SCAN. From that cut up to the foot of the range of Tauc's fit, or to 0.2 eV above the cut if that is higher, ε₂ is capped by a curve of Tauc's form, (1 − cut/E)², which is scaled to meet the spectrum there, so that ε₂ falls to zero with no step. That shape is a choice. The cut, and the share of ε₂ that the cap keeps, are the whole glass's. A nearly gapless cell's index can be a fifth from the others'. In plain r²SCAN this cell's gap is 0.29 eV at Γ, but 0.07 eV on the spectrum's mesh, so a gap at Γ overstates its band gap.", "check_against_measurements": {"summary": "Against measurements on chalcogenide films and glasses, this method's mean error, and its root-mean-square error in a change, were: density 3% low and 4% (32 cases, and 1 with no value); Young's modulus 14% low and 20% (32 cases); index 7% high and 11% (18 cases); dielectric constant κ 4% high and 24% (8 cases, and 2 with no value); Tauc gap 22% low and 29% (27 cases). Over amorphous materials of all sorts, they were 1% high and 2% for 50 bond lengths, and 1% high and 13% for 53 coordination numbers. Between like materials the Tauc gap did no better than predicting no change. There were too few cases to judge dielectric constant κ. No formation energy or thermal conductivity was compared. The check didn't have the cap on the spectrum, or our DFT code's relaxation, spectra and levels, so the errors with those are untested.", "properties": {"density": {"bar": "met", "least_change_taken_as_resolved": "10%"}, "Young's modulus": {"bar": "missed, with an error in a change of 20%, against a bar of 13% and 44% for predicting no change", "least_change_taken_as_resolved": "22%"}, "refractive index": {"bar": "missed, with an error in a change of 11%, against a bar of 3.5% and 22% for predicting no change", "least_change_taken_as_resolved": "13%"}, "mean bond length": {"bar": "missed, with an error in a change of 2.7% among films, against a bar of 2% and 22% for predicting no change", "least_change_taken_as_resolved": "4%"}, "mean coordination number": {"bar": "missed, with an error in a change of 13% (15% among films), against a bar of 10% and 69% for predicting no change", "least_change_taken_as_resolved": "17%"}}, "failed": {"Tauc gap, between like materials": "an error in a change of 29%, against a bar of 9% and 24% for predicting no change"}}, "atoms_in_the_cell": {"As": 32, "Ge": 38, "S": 30}, "density_g_per_cm3": 4.228, "youngs_modulus_gpa": null, "mean_coordination": 3.04, "mean_bond_length_angstrom": 2.408, "formation_energy_ev_per_atom": -0.04, "refractive_index": 3.717, "tauc_gap_ev": 0.69, "bulk_modulus_gpa": null, "shear_modulus_gpa": null, "hse06_gap_between_levels_at_gamma_ev": 0.432, "failures": ["It gave no response to a field. As VASP had left it, its gap in r²SCAN is under 0.25 eV, which is too narrow for a finite field."], "structure_from_the_learned_potential": {"cubic_cell_side_angstrom": 13.438, "positions_angstrom": {"As": [[2.049, 2.473, 1.178], [7.844, 7.34, 10.113], [6.318, 7.315, 8.19], [7.542, 11.215, 7.715], [2.048, 5.3, 9.386], [3.636, 8.594, 2.145], [7.408, 4.988, 10.866], [10.741, 9.363, 5.165], [7.126, 8.432, 3.034], [4.241, 4.035, 12.681], [11.362, 5.739, 10.564], [3.971, 8.673, 13.083], [9.544, 5.852, 6.716], [2.717, 10.802, 12.776], [6.733, 5.847, 0.899], [4.69, 12.311, 12.991], [7.6, 0.079, 4.692], [6.905, 11.263, 5.347], [7.52, 7.099, 6.052], [5.563, 6.022, 12.194], [13.335, 8.414, 7.924], [4.325, 1.895, 5.719], [4.181, 4.29, 6.433], [3.092, 1.782, 9.465], [5.529, 10.22, 2.413], [1.815, 0.895, 11.409], [11.327, 7.156, 4.258], [0.711, 2.807, 12.538], [6.582, 1.316, 6.56], [6.161, 9.815, 0.05], [11.008, 9.105, 8.262], [7.845, 8.031, 0.704]], "Ge": [[1.342, 1.726, 6.634], [12.128, 13.321, 4.159], [8.295, 3.654, 1.159], [13.223, 0.298, 10.142], [10.702, 1.686, 8.048], [3.849, 11.628, 10.726], [2.229, 12.832, 2.898], [9.792, 11.86, 10.83], [2.344, 4.582, 4.793], [3.761, 7.156, 7.501], [3.612, 0.458, 1.111], [11.269, 13.269, 13.434], [6.227, 13.199, 8.436], [10.958, 7.956, 11.812], [12.871, 7.722, 2.329], [13.039, 6.862, 6.023], [2.062, 4.717, 11.78], [8.361, 12.522, 0.996], [2.024, 11.618, 6.329], [1.189, 6.039, 1.541], [4.967, 6.328, 2.637], [1.748, 10.4, 2.606], [11.827, 10.441, 10.18], [10.965, 5.181, 1.164], [9.936, 0.19, 5.502], [9.953, 6.906, 8.92], [5.88, 5.446, 4.909], [3.707, 12.954, 8.579], [4.923, 2.695, 3.421], [7.94, 0.611, 10.142], [13.202, 6.202, 9.068], [3.225, 4.505, 2.48], [5.75, 9.677, 8.216], [8.661, 10.074, 4.034], [0.352, 1.065, 2.541], [12.299, 10.79, 3.908], [8.157, 3.563, 7.15], [4.978, 2.714, 10.746]], "S": [[9.81, 1.012, 1.111], [11.154, 7.413, 0.794], [5.59, 1.111, 1.988], [3.487, 12.451, 4.695], [11.152, 0.463, 11.191], [12.969, 10.017, 1.782], [13.362, 13.127, 0.571], [9.096, 2.712, 9.235], [12.62, 5.0, 7.198], [9.562, 4.742, 2.793], [1.23, 6.542, 12.763], [1.655, 6.709, 5.065], [0.092, 13.267, 5.996], [0.734, 2.995, 4.833], [3.949, 9.47, 6.915], [0.07, 11.738, 9.256], [5.932, 4.212, 9.287], [10.226, 2.503, 5.985], [12.938, 9.151, 11.617], [6.936, 3.645, 3.998], [9.876, 4.281, 12.931], [9.603, 11.684, 2.804], [10.205, 12.99, 7.739], [12.806, 2.08, 8.73], [6.654, 1.628, 11.743], [10.131, 11.318, 13.13], [3.011, 7.306, 9.68], [12.962, 4.446, 1.829], [5.383, 9.967, 10.418], [0.904, 9.961, 4.744]]}}, "structure_relaxed_by_dft": {"cubic_cell_side_angstrom": 13.395, "positions_angstrom": {"As": [[1.99, 2.452, 1.244], [7.82, 7.341, 10.017], [6.277, 7.306, 8.118], [7.585, 11.206, 7.659], [2.113, 5.33, 9.394], [3.526, 8.248, 2.09], [7.443, 4.982, 10.817], [10.541, 9.208, 5.188], [7.14, 8.361, 2.936], [4.26, 4.063, 12.612], [11.317, 5.771, 10.45], [3.908, 8.554, 13.008], [9.492, 5.909, 6.615], [2.625, 10.726, 12.713], [6.79, 5.843, 0.794], [4.623, 12.221, 12.963], [7.589, 0.144, 4.633], [6.841, 11.296, 5.332], [7.454, 7.149, 5.956], [5.564, 6.051, 12.08], [13.394, 8.37, 7.827], [4.305, 1.961, 5.716], [4.139, 4.35, 6.378], [3.11, 1.778, 9.397], [5.306, 10.005, 2.502], [1.876, 0.915, 11.388], [11.252, 7.079, 4.227], [0.728, 2.83, 12.524], [6.589, 1.361, 6.54], [6.01, 9.807, 0.135], [11.127, 9.18, 8.259], [7.818, 8.093, 0.584]], "Ge": [[1.339, 1.74, 6.647], [12.081, 13.187, 4.226], [8.289, 3.562, 1.028], [13.215, 0.326, 10.161], [10.719, 1.726, 8.036], [3.815, 11.522, 10.7], [2.16, 12.711, 2.898], [9.781, 11.746, 10.718], [2.326, 4.556, 4.713], [3.635, 7.29, 7.538], [3.595, 0.41, 1.15], [11.166, 13.205, 13.378], [6.265, 13.193, 8.401], [10.96, 7.966, 11.769], [12.757, 7.729, 2.303], [12.996, 6.824, 5.954], [2.068, 4.754, 11.78], [8.233, 12.404, 0.942], [2.006, 11.626, 6.418], [1.25, 6.153, 1.577], [4.993, 6.221, 2.498], [1.667, 10.263, 2.654], [11.902, 10.422, 10.265], [10.983, 5.068, 1.135], [9.914, 0.269, 5.479], [9.954, 6.987, 8.798], [5.824, 5.476, 4.811], [3.743, 12.874, 8.541], [4.944, 2.635, 3.402], [7.916, 0.647, 10.213], [13.214, 6.179, 9.013], [3.292, 4.356, 2.442], [5.788, 9.685, 8.211], [8.556, 10.045, 4.002], [0.287, 0.984, 2.551], [12.187, 10.692, 4.091], [8.124, 3.605, 7.187], [4.972, 2.726, 10.688]], "S": [[9.674, 0.963, 1.084], [11.026, 7.33, 0.769], [5.593, 0.97, 2.058], [3.415, 12.427, 4.717], [11.126, 0.442, 11.145], [12.762, 10.063, 1.928], [13.265, 13.076, 0.535], [9.098, 2.707, 9.228], [12.628, 4.965, 7.144], [9.571, 4.559, 2.731], [1.212, 6.58, 12.723], [1.573, 6.674, 4.828], [0.067, 13.243, 6.068], [0.738, 2.957, 4.808], [3.988, 9.566, 6.896], [0.124, 11.721, 9.265], [6.017, 4.165, 9.213], [10.275, 2.536, 5.977], [12.995, 9.082, 11.686], [6.908, 3.674, 3.938], [9.998, 4.114, 12.829], [9.498, 11.635, 2.762], [10.233, 12.997, 7.704], [12.8, 2.138, 8.775], [6.592, 1.669, 11.785], [10.036, 11.257, 13.043], [3.005, 7.389, 9.762], [12.994, 4.503, 1.907], [5.438, 9.933, 10.419], [0.847, 9.948, 4.84]]}}, "structure_as_vasp_had_left_it": {"cubic_cell_side_angstrom": 13.401, "positions_angstrom": {"As": [[1.993, 2.454, 1.245], [7.825, 7.344, 10.017], [6.279, 7.303, 8.116], [7.597, 11.212, 7.662], [2.119, 5.338, 9.395], [3.516, 8.265, 2.087], [7.448, 4.983, 10.822], [10.542, 9.209, 5.205], [7.137, 8.369, 2.934], [4.262, 4.067, 12.619], [11.321, 5.765, 10.455], [3.903, 8.563, 13.008], [9.495, 5.904, 6.609], [2.617, 10.736, 12.709], [6.805, 5.846, 0.794], [4.623, 12.229, 12.958], [7.597, 0.148, 4.633], [6.842, 11.306, 5.336], [7.458, 7.15, 5.949], [5.57, 6.057, 12.087], [0.003, 8.377, 7.832], [4.307, 1.961, 5.719], [4.142, 4.354, 6.378], [3.1, 1.787, 9.4], [5.302, 10.018, 2.505], [1.874, 0.915, 11.397], [11.253, 7.078, 4.234], [0.724, 2.834, 12.532], [6.594, 1.363, 6.545], [6.006, 9.821, 0.135], [11.129, 9.179, 8.259], [7.82, 8.105, 0.578]], "Ge": [[1.35, 1.748, 6.646], [12.09, 13.187, 4.232], [8.299, 3.551, 1.025], [13.216, 0.329, 10.17], [10.727, 1.729, 8.043], [3.809, 11.526, 10.692], [2.153, 12.724, 2.906], [9.772, 11.743, 10.716], [2.329, 4.561, 4.705], [3.63, 7.293, 7.535], [3.592, 0.406, 1.149], [11.165, 13.199, 13.383], [6.271, 13.198, 8.409], [10.961, 7.965, 11.772], [12.76, 7.728, 2.306], [13.007, 6.83, 5.953], [2.067, 4.76, 11.785], [8.227, 12.408, 0.949], [2.029, 11.635, 6.435], [1.261, 6.164, 1.582], [5.003, 6.232, 2.496], [1.665, 10.268, 2.67], [11.904, 10.429, 10.268], [10.995, 5.066, 1.138], [9.924, 0.271, 5.483], [9.959, 6.981, 8.795], [5.829, 5.474, 4.808], [3.742, 12.89, 8.54], [4.946, 2.632, 3.399], [7.918, 0.641, 10.235], [13.221, 6.182, 9.017], [3.302, 4.359, 2.432], [5.799, 9.686, 8.212], [8.557, 10.05, 4.009], [0.274, 0.994, 2.551], [12.196, 10.688, 4.103], [8.113, 3.605, 7.209], [4.971, 2.729, 10.69]], "S": [[9.676, 0.96, 1.09], [11.024, 7.331, 0.774], [5.597, 0.963, 2.056], [3.429, 12.424, 4.716], [11.126, 0.445, 11.154], [12.766, 10.064, 1.932], [13.269, 13.074, 0.536], [9.103, 2.706, 9.242], [12.637, 4.967, 7.144], [9.583, 4.542, 2.735], [1.21, 6.591, 12.727], [1.579, 6.684, 4.821], [0.074, 13.251, 6.072], [0.734, 2.964, 4.805], [3.992, 9.577, 6.897], [0.121, 11.73, 9.264], [6.025, 4.17, 9.212], [10.283, 2.539, 5.982], [12.996, 9.086, 11.696], [6.915, 3.668, 3.935], [10.012, 4.105, 12.833], [9.505, 11.641, 2.766], [10.244, 13.0, 7.708], [12.81, 2.144, 8.787], [6.589, 1.675, 11.801], [10.028, 11.253, 13.046], [3.008, 7.397, 9.766], [13.01, 4.51, 1.913], [5.444, 9.943, 10.424], [0.851, 9.939, 4.852]]}}, "notes_on_the_results": {"why_null": "Values of youngs_modulus_gpa, bulk_modulus_gpa and shear_modulus_gpa that aren't known to be sound are left out."}, "run_times": ["melt and quench on a learned NEP in LAMMPS, and an anneal on PET-MAD-S 1.6, 6 runs (100 atoms): 1,149 to 1,440 s each on 4 vCPUs (AMD EPYC).", "r²SCAN+rVV10 relaxation in our DFT code, 6 runs (100 atoms): 55 to 106 s each on 8 vCPUs (AMD EPYC).", "r²SCAN optical spectrum and HSE06 levels in our DFT code, 6 runs (100 atoms): 86 to 106 s each on 16 vCPUs (AMD EPYC, Intel Xeon)."]}